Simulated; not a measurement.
{"series": "Ions by the loss of OSiMe3 from Si(OSiMe3)X3, in the gas", "what_changes": "the ligand X", "about": "These values are gathered from the members' own records, and the series may have further members that aren't given here. A pair of members is compared in the methods that have both. The methods disagree on it if two put it in opposite orders, each by more than any stated margin, and it's otherwise too close to tell if one is within that margin. Signs are counted likewise. A percentage is null where the mean size is within the margin. Agreement between methods doesn't show that they're right.", "quantities": [{"quantity": "the threshold at 0 K of dissociative attachment, with the electron on what is lost, in eV", "methods_and_checks": ["A threshold is the least energy that an electron has to bring for the parts at rest, with no barrier or resonance calculated, and a negative one means that the step gives out energy. Single points in PySCF, in a triple-zeta basis with diffuse functions (quadruple zeta for CCSD(T)), on ωB97X-D3(BJ) structures, with a shared spin–orbit shift and, unless the value is vertical, zero-point energy. A member may never have been made. Each ion has the lowest form that any start reached. Other isomers weren't searched for, and may lie lower. Thresholds of attachment aren't checked against measurements."], "members": [{"member": "e⁻ + SiH3(OSiMe3) → SiH3 + OSiMe3⁻ (X = H)", "ωB97M-V": 2.61, "PBE0-D3(BJ)": 2.5, "r²SCAN-D4": 2.39, "B2GP-PLYP-D3(BJ)": 2.59, "CCSD(T)": 2.51}, {"member": "e⁻ + SiF3(OSiMe3) → SiF3 + OSiMe3⁻ (X = F)", "ωB97M-V": 3.41, "PBE0-D3(BJ)": 3.27, "r²SCAN-D4": 3.19, "B2GP-PLYP-D3(BJ)": 3.35, "CCSD(T)": 3.34}, {"member": "e⁻ + SiCl3(OSiMe3) → SiCl3 + OSiMe3⁻ (X = Cl)", "ωB97M-V": 3.03, "PBE0-D3(BJ)": 2.88, "r²SCAN-D4": 2.77, "B2GP-PLYP-D3(BJ)": 2.98, "CCSD(T)": 2.96}], "agreement": {"margin": 0.05, "all methods": {"on_each_member's_sign": {"agree": 3, "disagree": 0}, "on_each_pair's_order": {"agree": 3, "disagree": 0}}, "PBE0-D3(BJ) against ωB97M-V": {"on_each_member's_sign": {"agree": 3, "disagree": 0}, "on_each_pair's_order": {"agree": 3, "disagree": 0}, "mean_difference": -0.133, "mean_absolute_difference_as_percent_of_the_mean_size": 4.4, "mean_absolute_difference_in_changes_between_members_as_percent_of_their_mean_size": 5.0}, "r²SCAN-D4 against ωB97M-V": {"on_each_member's_sign": {"agree": 3, "disagree": 0}, "on_each_pair's_order": {"agree": 3, "disagree": 0}, "mean_difference": -0.233, "mean_absolute_difference_as_percent_of_the_mean_size": 7.7, "mean_absolute_difference_in_changes_between_members_as_percent_of_their_mean_size": 5.0}, "B2GP-PLYP-D3(BJ) against ωB97M-V": {"on_each_member's_sign": {"agree": 3, "disagree": 0}, "on_each_pair's_order": {"agree": 3, "disagree": 0}, "mean_difference": -0.0433, "mean_absolute_difference_as_percent_of_the_mean_size": 1.4, "mean_absolute_difference_in_changes_between_members_as_percent_of_their_mean_size": 5.0}, "CCSD(T) against ωB97M-V": {"on_each_member's_sign": {"agree": 3, "disagree": 0}, "on_each_pair's_order": {"agree": 3, "disagree": 0}, "mean_difference": -0.08, "mean_absolute_difference_as_percent_of_the_mean_size": 2.7, "mean_absolute_difference_in_changes_between_members_as_percent_of_their_mean_size": 3.8}}}, {"quantity": "the threshold at 0 K of dissociative ionisation, in eV", "methods_and_checks": ["A threshold is the least energy that an electron has to bring for the parts at rest, with no barrier or resonance calculated, and a negative one means that the step gives out energy. Single points in PySCF, in a triple-zeta basis with diffuse functions (quadruple zeta for CCSD(T)), on ωB97X-D3(BJ) structures, with a shared spin–orbit shift and, unless the value is vertical, zero-point energy. A member may never have been made. Each ion has the lowest form that any start reached. Other isomers weren't searched for, and may lie lower. The check that follows covers only the members that are marked as within it. On 16 measured thresholds of dissociative ionisation (of halomethanes, three hydrides and three carbonyls), ωB97M-V is off by a mean of 0.25 eV (2.1%), which passes the limit of 3% that was set beforehand, as do its trends."], "members": [{"member": "e⁻ + SiH3(OSiMe3) → SiH3⁺ + OSiMe3 + 2 e⁻ (X = H)", "ωB97M-V": 13.48, "PBE0-D3(BJ)": 13.46, "r²SCAN-D4": 13.5, "B2GP-PLYP-D3(BJ)": 13.56, "CCSD(T)": 13.66}, {"member": "e⁻ + SiF3(OSiMe3) → SiF3⁺ + OSiMe3 + 2 e⁻ (X = F)", "ωB97M-V": 15.3, "PBE0-D3(BJ)": 15.25, "r²SCAN-D4": 15.21, "B2GP-PLYP-D3(BJ)": 15.42, "CCSD(T)": 15.47}, {"member": "e⁻ + SiCl3(OSiMe3) → SiCl3⁺ + OSiMe3 + 2 e⁻ (X = Cl)", "ωB97M-V": 13.67, "PBE0-D3(BJ)": 13.57, "r²SCAN-D4": 13.52, "B2GP-PLYP-D3(BJ)": 13.77, "CCSD(T)": 13.84}], "agreement": {"margin": 0.05, "all methods": {"on_each_member's_sign": {"agree": 3, "disagree": 0}, "on_each_pair's_order": {"agree": 2, "disagree": 0, "too_close_to_tell": 1}}, "PBE0-D3(BJ) against ωB97M-V": {"on_each_member's_sign": {"agree": 3, "disagree": 0}, "on_each_pair's_order": {"agree": 3, "disagree": 0}, "mean_difference": -0.0567, "mean_absolute_difference_as_percent_of_the_mean_size": 0.4, "mean_absolute_difference_in_changes_between_members_as_percent_of_their_mean_size": 4.4}, "r²SCAN-D4 against ωB97M-V": {"on_each_member's_sign": {"agree": 3, "disagree": 0}, "on_each_pair's_order": {"agree": 2, "disagree": 0, "too_close_to_tell": 1}, "mean_difference": -0.0733, "mean_absolute_difference_as_percent_of_the_mean_size": 0.6, "mean_absolute_difference_in_changes_between_members_as_percent_of_their_mean_size": 9.3}, "B2GP-PLYP-D3(BJ) against ωB97M-V": {"on_each_member's_sign": {"agree": 3, "disagree": 0}, "on_each_pair's_order": {"agree": 3, "disagree": 0}, "mean_difference": 0.1, "mean_absolute_difference_as_percent_of_the_mean_size": 0.7, "mean_absolute_difference_in_changes_between_members_as_percent_of_their_mean_size": 2.2}, "CCSD(T) against ωB97M-V": {"on_each_member's_sign": {"agree": 3, "disagree": 0}, "on_each_pair's_order": {"agree": 3, "disagree": 0}, "mean_difference": 0.173, "mean_absolute_difference_as_percent_of_the_mean_size": 1.2, "mean_absolute_difference_in_changes_between_members_as_percent_of_their_mean_size": 0.5}}}, {"quantity": "the threshold at 0 K of dissociative attachment, with the electron on what remains, in eV", "methods_and_checks": ["A threshold is the least energy that an electron has to bring for the parts at rest, with no barrier or resonance calculated, and a negative one means that the step gives out energy. Single points in PySCF, in a triple-zeta basis with diffuse functions (quadruple zeta for CCSD(T)), on ωB97X-D3(BJ) structures, with a shared spin–orbit shift and, unless the value is vertical, zero-point energy. A member may never have been made. Each ion has the lowest form that any start reached. Other isomers weren't searched for, and may lie lower. Thresholds of attachment aren't checked against measurements."], "members": [{"member": "e⁻ + SiH3(OSiMe3) → SiH3⁻ + OSiMe3 (X = H)", "ωB97M-V": 4.06, "PBE0-D3(BJ)": 3.92, "r²SCAN-D4": 3.89, "B2GP-PLYP-D3(BJ)": 4.3, "CCSD(T)": 4.19}, {"member": "e⁻ + SiF3(OSiMe3) → SiF3⁻ + OSiMe3 (X = F)", "ωB97M-V": 3.75, "PBE0-D3(BJ)": 3.72, "r²SCAN-D4": 3.8, "B2GP-PLYP-D3(BJ)": 4.0, "CCSD(T)": 4.01}, {"member": "e⁻ + SiCl3(OSiMe3) → SiCl3⁻ + OSiMe3 (X = Cl)", "ωB97M-V": 2.89, "PBE0-D3(BJ)": 2.83, "r²SCAN-D4": 2.85, "B2GP-PLYP-D3(BJ)": 3.09, "CCSD(T)": 3.1}], "agreement": {"margin": 0.05, "all methods": {"on_each_member's_sign": {"agree": 3, "disagree": 0}, "on_each_pair's_order": {"agree": 3, "disagree": 0}}, "PBE0-D3(BJ) against ωB97M-V": {"on_each_member's_sign": {"agree": 3, "disagree": 0}, "on_each_pair's_order": {"agree": 3, "disagree": 0}, "mean_difference": -0.0767, "mean_absolute_difference_as_percent_of_the_mean_size": 2.1, "mean_absolute_difference_in_changes_between_members_as_percent_of_their_mean_size": 9.4}, "r²SCAN-D4 against ωB97M-V": {"on_each_member's_sign": {"agree": 3, "disagree": 0}, "on_each_pair's_order": {"agree": 3, "disagree": 0}, "mean_difference": -0.0533, "mean_absolute_difference_as_percent_of_the_mean_size": 2.4, "mean_absolute_difference_in_changes_between_members_as_percent_of_their_mean_size": 18.8}, "B2GP-PLYP-D3(BJ) against ωB97M-V": {"on_each_member's_sign": {"agree": 3, "disagree": 0}, "on_each_pair's_order": {"agree": 3, "disagree": 0}, "mean_difference": 0.23, "mean_absolute_difference_as_percent_of_the_mean_size": 6.4, "mean_absolute_difference_in_changes_between_members_as_percent_of_their_mean_size": 4.3}, "CCSD(T) against ωB97M-V": {"on_each_member's_sign": {"agree": 3, "disagree": 0}, "on_each_pair's_order": {"agree": 3, "disagree": 0}, "mean_difference": 0.2, "mean_absolute_difference_as_percent_of_the_mean_size": 5.6, "mean_absolute_difference_in_changes_between_members_as_percent_of_their_mean_size": 11.1}}}]}